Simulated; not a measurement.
{"formula": "CdZn2(PO4)2", "space_group": "P-1", "property": "band gap", "method": {"name": "HSE06, without phonons or spin–orbit coupling, but for the values that name the coupling", "program": "dft", "known_error": "In our tests on crystals other than halides to which it gave 4 to 6 eV, HSE06 missed 14 measured band gaps by 0.4 eV on average, nearly always too narrow, and 28 edges of absorption by as much, either way."}, "notes": ["HSE06's band edges were sought on its k-mesh, at points where the ground state's bands lie at or near their edges, and where its own levels pointed to a narrower gap. So a place that symmetry doesn't fix is usually taken from those bands, and is only rough.", "Coordinates of k are in the reciprocal axes of the conventional cell."], "values": {"band_gap_eV": 4.75, "gap_type": "indirect", "valence_top_at": "near k = (0.27, 0.11, −0.47)", "conduction_bottom_at": "Γ", "least_direct_gap_eV": 5.01, "least_direct_gap_at": "Γ", "band_gap_with_spin_orbit_eV": 4.75}, "structure": {"cell": {"a": 5.15, "b": 5.221, "c": 6.483, "alpha": 74.93, "beta": 86.01, "gamma": 65.24}, "sites": [["Cd", "1a", 0, 0, 0], ["Zn", "2i", 0.2945, 0.2438, 0.3127], ["P", "2i", 0.3447, 0.3798, 0.7732], ["O", "2i", 0.1165, 0.6867, 0.6783], ["O", "2i", 0.2565, 0.244, 0.9921], ["O", "2i", 0.3657, 0.6048, 0.2007], ["O", "2i", 0.3844, 0.1699, 0.6302]], "relaxed_in": "r²SCAN", "starting_structure": "a calculated one from the Open Quantum Materials Database"}, "ground_state": {"method": "r²SCAN", "program": "dft", "energy_above_hull_meV_per_atom": 8, "band_gap_eV": 3.46, "magnetic_order": "none"}, "notes_on_the_results": {"notes": ["Spin–orbit coupling doesn't change the gap in r²SCAN on this structure, and so is taken not to change HSE06's."]}, "run_times": {"this_property": ["HSE06 single point with band energies (13 atoms, 40 k-points, bands at 5 k-points): 18 s on 16 vCPUs (Intel Xeon).", "r²SCAN+SOC single point with band energies (13 atoms, 75 k-points, with a search for the band edges over many further k-points): 24 s on 16 vCPUs (Intel Xeon).", "Together these used 11 vCPU-minutes.", "Of these, the runs added for a study of the band edges with spin–orbit coupling (methods run: r²SCAN+SOC) used 6.4 vCPU-minutes.", "A calculation may also rest on runs that weren't added for it."]}}